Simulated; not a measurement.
{"material": "amorphous SiO₂/largely crystalline HfO₂ with an oxide layer of 50% Ba and 50% In", "family": "dipole layers between amorphous silica and largely crystalline hafnia", "design": {"dopant": "In", "codopant": "Ba", "share": 50}, "added_cations_1e14_per_cm2": {"Ba": 3.63, "In": 3.63}, "method": "Learned potentials made this structure. NEP89 quenched the two films, and PET-MAD relaxed them, and then, with every mass set to 25 u, melted the middle of the stack at 5000 K, held it at 3200 K for 4.5 ps, cooled it to 1400 K in 9 ps and then to 100 K, and relaxed it. r²SCAN at 500 eV (PAW, Γ point, dipole correction) then relaxed it for up to 12 steps, towards 0.12 eV/Å. Atoms tagged 0 stayed where the potentials put them, and those tagged 2 moved as one body. The undoped stacks' and crystalline oxides' values were calculated beforehand in the DFT code, with the same PAW files. A threshold shift is the vacuum step of a blank, which is the same stack with a layer of HfO₂, less this stack's.", "check_against_measurements": "This method missed its check: for six elements, differences between mean shifts were 0.32 V off, where 0.25 was allowed and predicting no change gives 0.44. That supports a large change's direction, and not its size. The other quantities are unchecked. No measured shift was compared for Ba. No measured shift was compared for In.", "limits": "There is no silicon channel, gate metal or fixed charge, and the layer was put at the interface by hand. The potentials have no explicit long-range electrostatics. PET-MAD's energies favour large dipoles more than r²SCAN's do, so it probably exaggerates differences between layers. The slab's free faces can set its gap. The melt's height is fixed by an assumed volume for each oxide, which the added thickness mostly repeats.", "note": "This is one small glass. Its step scatters from glass to glass by 0.6 to 1.2 V, depending on the layer, so only the mean of many is a prediction. A state's shares are as the DFT code divides it among the atoms, and another division would give other shares.", "zero_of_the_shifts": "The blank only adds HfO₂ to HfO₂, which should shift nothing, yet its vacuum step lies 0.26 ± 0.05 V from that of the stack with no layer, for an unknown cause. So the zero of these shifts is unsure by about that much, and those from the blank were mostly more negative than the measured ones.", "threshold_shift_of_all_cells_V": {"mean": -0.942, "standard_error": 0.076, "cells": 127, "mean_from_the_stack_with_no_layer": -0.672}, "r2SCAN": {"vacuum_step_hafnia_less_silica_eV": -0.558, "slab_gap_eV": 3.355, "highest_filled_state_shares": {"Si": 0.01, "O": 0.94, "Hf": 0.01, "In": 0.0, "Ba": 0.04}, "lowest_empty_state_shares": {"Si": 0.03, "O": 0.58, "Hf": 0.06, "In": 0.29, "Ba": 0.04}, "threshold_shift_V": -0.69, "largest_force_left_eV_per_angstrom": 0.116, "dopants": {"Ba": {"effective_coordination_number": 4.83, "oxygen_bond_angstrom": 2.693, "share_of_its_oxygens_on_Si": 0.72, "share_of_its_oxygens_on_Hf": 0.22}, "In": {"effective_coordination_number": 4.65, "oxygen_bond_angstrom": 2.108, "share_of_its_oxygens_on_Si": 0.35, "share_of_its_oxygens_on_Hf": 0.59}}, "Si_O_Si_bridges": 42, "oxygens_on_one_Si": 12, "O_O_bonds": 0}, "structure_from_the_learned_potentials": {"cell_angstrom": [10.5, 10.5, 29.0], "elements": "Si O O O O O O Si O Si O O Si O Si Si O O O O O O O Si O Si Si Si O Si O O Si O Si O O O Si Si O O O O O O Si Si O O O O O O Si Si O O O O O Si Si O O O O Si O Si O Si Hf O O Hf O O Hf Hf Hf O O Hf O O Hf O O O O O O Hf Hf O O Hf O O O O O O O O Hf O O Hf O O Hf Hf O O Hf O O O O O O Hf O Hf O O O Hf O O O Hf Hf Hf Hf O O O O O Hf Hf In O O O O In O In Ba In O O Ba Ba O O Ba O", "tags": "111010101010111010011001010101100011111010010110000111001101001101000001211112221112221121212212111211121112221221221211222121111212212121212222111111111111111111", "positions_angstrom": [[9.53, 6.016, 12.214], [2.851, 10.106, 10.994], [0.651, 6.006, 12.593], [4.388, 4.452, 5.997], [2.377, 7.417, 11.278], [7.135, 4.186, 5.93], [2.282, 2.277, 11.656], [8.097, 5.47, 6.306], [7.28, 2.331, 12.118], [2.338, 1.19, 5.742], [6.343, 1.614, 9.715], [5.652, 2.505, 7.375], [5.722, 6.296, 8.953], [7.15, 6.474, 9.733], [0.397, 1.176, 16.218], [0.326, 8.301, 8.366], [8.374, 9.922, 11.183], [5.387, 7.601, 7.975], [7.51, 8.94, 6.908], [3.44, 6.2, 14.785], [3.25, 5.115, 12.181], [2.685, 3.723, 7.709], [7.8, 0.941, 7.499], [1.076, 3.217, 10.877], [9.202, 10.196, 5.353], [6.694, 2.879, 10.728], [0.176, 9.542, 5.684], [1.924, 5.88, 11.581], [9.549, 5.746, 5.605], [3.328, 1.19, 10.989], [9.379, 5.541, 10.639], [5.148, 8.707, 5.713], [6.307, 1.23, 8.146], [0.181, 9.492, 7.298], [1.863, 8.874, 10.742], [5.423, 3.878, 11.166], [9.635, 8.225, 9.462], [4.67, 6.209, 10.197], [8.26, 5.255, 9.504], [5.132, 10.328, 5.969], [0.633, 2.443, 15.266], [1.743, 5.409, 5.769], [5.978, 4.854, 8.211], [1.555, 4.764, 10.466], [0.517, 6.892, 7.576], [3.442, 1.739, 9.443], [4.763, 5.299, 11.584], [0.481, 6.482, 6.002], [0.49, 7.967, 5.217], [2.345, 2.781, 5.284], [3.814, 0.568, 5.424], [5.438, 6.167, 12.778], [1.687, 8.657, 9.161], [10.376, 3.179, 11.868], [2.765, 4.144, 6.139], [6.256, 7.944, 6.644], [7.732, 3.781, 9.893], [9.05, 7.595, 12.061], [8.501, 5.274, 7.881], [4.652, 1.04, 11.852], [6.557, 0.323, 5.306], [7.849, 10.387, 6.237], [4.988, 6.397, 14.486], [0.462, 9.28, 11.473], [1.267, 0.123, 5.112], [0.964, 2.534, 9.389], [5.297, 0.058, 7.595], [2.272, 2.344, 8.455], [1.971, 1.234, 7.325], [5.749, 4.013, 6.82], [7.004, 6.656, 6.026], [9.447, 8.797, 10.999], [9.98, 2.199, 23.453], [2.211, 2.33, 18.333], [7.17, 4.09, 20.184], [0.5, 5.669, 19.712], [1.836, 0.336, 20.127], [3.582, 3.948, 23.879], [2.139, 7.447, 22.358], [4.73, 5.696, 23.446], [3.244, 4.04, 18.711], [7.117, 0.697, 16.565], [9.557, 9.178, 18.145], [9.978, 5.698, 23.461], [5.98, 5.697, 21.861], [6.022, 0.446, 23.827], [0.63, 2.078, 19.649], [9.8, 0.487, 19.943], [8.83, 7.45, 23.888], [7.113, 0.392, 20.128], [8.833, 0.455, 23.888], [1.676, 8.756, 18.205], [8.831, 3.947, 23.883], [4.728, 9.194, 23.451], [0.431, 9.175, 19.759], [0.729, 9.192, 21.876], [1.88, 7.361, 20.279], [8.359, 4.207, 18.433], [1.808, 0.336, 16.475], [0.773, 3.95, 23.826], [8.319, 7.547, 16.187], [5.687, 7.868, 14.68], [9.943, 3.788, 19.636], [3.257, 9.195, 22.064], [9.844, 7.42, 19.981], [7.138, 7.497, 20.172], [6.36, 2.556, 16.48], [8.509, 2.2, 22.064], [0.773, 0.448, 23.826], [7.395, 7.449, 22.354], [4.655, 0.63, 19.533], [3.581, 7.446, 23.878], [9.98, 9.198, 23.463], [5.772, 5.773, 19.791], [8.508, 9.201, 22.077], [3.254, 5.697, 22.062], [8.381, 0.372, 18.401], [0.736, 2.198, 21.87], [1.911, 5.649, 18.256], [7.449, 2.308, 18.441], [0.728, 5.701, 21.874], [3.26, 2.196, 22.069], [6.022, 3.953, 23.826], [5.831, 2.26, 19.76], [3.582, 0.445, 23.882], [5.672, 9.267, 19.665], [6.977, 10.229, 13.875], [5.146, 2.384, 14.926], [7.938, 3.868, 16.411], [7.396, 0.45, 22.36], [7.1, 5.805, 18.246], [8.507, 5.7, 22.073], [6.021, 7.443, 23.822], [8.39, 7.468, 18.481], [7.393, 3.95, 22.354], [3.172, 7.383, 18.704], [4.728, 2.197, 23.458], [7.03, 9.129, 18.116], [5.982, 2.203, 21.876], [10.128, 1.56, 17.699], [0.772, 7.449, 23.836], [5.982, 9.193, 21.869], [2.144, 3.946, 22.353], [2.145, 0.446, 22.355], [5.935, 1.4, 13.365], [5.873, 5.238, 15.214], [8.715, 5.412, 13.439], [4.384, 5.747, 18.286], [1.878, 3.987, 20.256], [7.848, 5.696, 15.277], [9.924, 0.074, 15.483], [2.958, 0.243, 18.207], [0.567, 8.4, 15.884], [6.96, 9.209, 15.718], [4.942, 2.875, 17.85], [9.636, 5.807, 18.084], [6.251, 8.687, 11.975], [9.507, 1.192, 13.066], [4.263, 9.027, 18.112], [4.613, 7.51, 20.127], [2.657, 3.648, 14.496], [4.616, 3.932, 20.16]]}, "structure_after_r2SCAN": {"cell_angstrom": [10.5, 10.5, 29.0], "elements": "Si O O O O O O Si O Si O O Si O Si Si O O O O O O O Si O Si Si Si O Si O O Si O Si O O O Si Si O O O O O O Si Si O O O O O O Si Si O O O O O Si Si O O O O Si O Si O Si Hf O O Hf O O Hf Hf Hf O O Hf O O Hf O O O O O O Hf Hf O O Hf O O O O O O O O Hf O O Hf O O Hf Hf O O Hf O O O O O O Hf O Hf O O O Hf O O O Hf Hf Hf Hf O O O O O Hf Hf In O O O O In O In Ba In O O Ba Ba O O Ba O", "tags": "111010101010111010011001010101100011111010010110000111001101001101000001211112221112221121212212111211121112221221221211222121111212212121212222111111111111111111", "positions_angstrom": [[9.546, 6.004, 12.095], [2.811, 10.142, 10.987], [0.652, 6.062, 12.525], [4.388, 4.452, 5.997], [2.428, 7.454, 11.301], [7.135, 4.186, 5.93], [2.244, 2.309, 11.616], [8.097, 5.47, 6.306], [7.318, 2.324, 12.076], [2.338, 1.19, 5.742], [6.353, 1.614, 9.706], [5.652, 2.505, 7.375], [5.71, 6.29, 8.944], [7.133, 6.472, 9.732], [0.771, 1.088, 15.826], [0.326, 8.301, 8.366], [8.375, 9.937, 11.074], [5.387, 7.601, 7.975], [7.51, 8.94, 6.908], [3.581, 6.336, 14.755], [3.26, 5.128, 12.188], [2.685, 3.723, 7.709], [7.8, 0.941, 7.499], [1.079, 3.285, 10.831], [9.202, 10.196, 5.353], [6.702, 2.881, 10.714], [0.176, 9.542, 5.684], [1.954, 5.908, 11.564], [9.549, 5.746, 5.605], [3.296, 1.219, 10.975], [9.452, 5.592, 10.506], [5.148, 8.707, 5.713], [6.307, 1.23, 8.146], [0.181, 9.492, 7.298], [1.868, 8.882, 10.737], [5.405, 3.849, 11.128], [9.625, 8.225, 9.426], [4.641, 6.181, 10.161], [8.258, 5.266, 9.484], [5.132, 10.328, 5.969], [0.895, 2.369, 14.874], [1.743, 5.409, 5.769], [5.978, 4.854, 8.211], [1.62, 4.813, 10.417], [0.517, 6.892, 7.576], [3.442, 1.745, 9.428], [4.76, 5.271, 11.541], [0.481, 6.482, 6.002], [0.49, 7.967, 5.217], [2.345, 2.781, 5.284], [3.814, 0.568, 5.424], [5.481, 6.136, 12.696], [1.691, 8.637, 9.16], [10.347, 3.317, 11.772], [2.765, 4.144, 6.139], [6.256, 7.944, 6.644], [7.732, 3.804, 9.897], [9.035, 7.587, 11.98], [8.501, 5.274, 7.881], [4.617, 1.084, 11.828], [6.557, 0.323, 5.306], [7.849, 10.387, 6.237], [5.134, 6.372, 14.408], [0.454, 9.265, 11.448], [1.267, 0.123, 5.112], [0.956, 2.564, 9.361], [5.297, 0.058, 7.595], [2.272, 2.344, 8.455], [1.971, 1.234, 7.325], [5.749, 4.013, 6.82], [7.004, 6.656, 6.026], [9.441, 8.805, 10.952], [10.411, 2.172, 23.04], [2.642, 2.32, 17.891], [7.61, 4.081, 19.771], [0.938, 5.639, 19.3], [2.279, 0.31, 19.693], [4.013, 3.921, 23.466], [2.571, 7.42, 21.945], [5.162, 5.669, 23.032], [3.688, 4.011, 18.35], [7.543, 0.694, 16.184], [9.979, 9.147, 17.772], [10.409, 5.671, 23.048], [6.411, 5.67, 21.448], [6.453, 0.419, 23.414], [1.069, 2.048, 19.237], [10.238, 0.466, 19.556], [9.262, 7.423, 23.475], [7.544, 0.358, 19.737], [9.265, 0.428, 23.474], [2.102, 8.726, 17.774], [9.262, 3.92, 23.47], [5.16, 9.167, 23.038], [0.875, 9.141, 19.347], [1.161, 9.165, 21.463], [2.326, 7.337, 19.847], [8.788, 4.165, 18.041], [2.223, 0.321, 16.034], [1.204, 3.923, 23.413], [8.672, 7.524, 15.86], [5.961, 7.769, 14.583], [10.386, 3.745, 19.209], [3.689, 9.168, 21.651], [10.291, 7.387, 19.586], [7.567, 7.462, 19.766], [6.735, 2.52, 16.148], [8.94, 2.173, 21.651], [1.205, 0.422, 23.413], [7.826, 7.422, 21.941], [5.081, 0.601, 19.136], [4.013, 7.42, 23.465], [10.412, 9.171, 23.05], [6.202, 5.748, 19.383], [8.939, 9.174, 21.664], [3.685, 5.67, 21.649], [8.823, 0.352, 18.022], [1.168, 2.17, 21.457], [2.336, 5.604, 17.847], [7.873, 2.274, 18.07], [1.159, 5.674, 21.461], [3.692, 2.169, 21.656], [6.454, 3.926, 23.413], [6.256, 2.224, 19.382], [4.014, 0.418, 23.469], [6.086, 9.251, 19.274], [7.12, 10.081, 13.647], [5.335, 2.28, 14.777], [8.288, 3.835, 16.034], [7.827, 0.423, 21.946], [7.523, 5.777, 17.814], [8.938, 5.673, 21.66], [6.453, 7.416, 23.409], [8.833, 7.437, 18.106], [7.824, 3.923, 21.941], [3.606, 7.354, 18.254], [5.16, 2.17, 23.045], [7.447, 9.11, 17.735], [6.414, 2.176, 21.462], [10.552, 1.508, 17.312], [1.203, 7.422, 23.423], [6.414, 9.166, 21.456], [2.575, 3.919, 21.94], [2.576, 0.419, 21.942], [6.037, 1.221, 13.238], [5.972, 5.137, 15.068], [8.665, 5.344, 13.226], [4.815, 5.702, 17.89], [2.304, 3.949, 19.851], [7.946, 5.715, 15.108], [10.296, -0.036, 15.149], [3.386, 0.227, 17.771], [0.996, 8.291, 15.467], [7.275, 9.152, 15.5], [5.357, 2.844, 17.535], [10.063, 5.774, 17.695], [6.317, 8.559, 11.836], [9.621, 1.224, 12.91], [4.698, 9.023, 17.682], [5.039, 7.49, 19.684], [2.971, 3.58, 14.478], [5.051, 3.916, 19.801]]}, "run_times": ["melt and quench of 2 cells with the learned potential PET-MAD, 64 runs (162 atoms): 2,210 to 11,181 s each on 4 vCPUs (AMD EPYC, Intel Xeon).", "r²SCAN relaxation, 127 runs (162 atoms): 112 to 1,257 s each on 16 vCPUs (AMD EPYC, Intel Xeon).", "HSE06 single point, 4 runs (162 atoms): 539 to 985 s each on 16 vCPUs (AMD EPYC, Intel Xeon)."]}